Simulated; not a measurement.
{"formula": "Cd2Os(CN)6", "space_group": "P-31m", "property": "elastic stiffness", "method": {"name": "r²SCAN, from the stresses under strains of about 1% with the atoms relaxed, at 0 K", "program": "dft", "known_error": "In our tests of r²SCAN on semiconductors and insulators without moments, the bulk modulus was typically 6% from the measured one (167 crystals), and the shear modulus 4%, mostly too high (57)."}, "notes": ["The constants are the independent ones, in Voigt's notation, with x along a and y in the plane of a and b.", "The first three moduli are a polycrystal's, as Hill's means of Reuss's and Voigt's bounds, and they give the sound speeds and the Debye temperature. The hydrostatic bulk modulus is a single crystal's, in the limit of zero pressure. The minimum conductivity is Cahill's estimate of what vibrations alone would carry in the same solid fully disordered, at high temperature, and isn't the crystal's.", "An elastically stable crystal can still have unstable vibrations.", "The values leave out spin–orbit coupling.", "The remaining notes are on the crystal's structure and ground state.", "The gap in r²SCAN is typically 20 to 30% too narrow, by our tests.", "With spin–orbit coupling a gap in r²SCAN is usually too narrow, so it needn't be nearer the real one than the gap without."], "values": {"bulk_modulus_GPa": 65.1, "shear_modulus_GPa": 21.8, "young_modulus_GPa": 58.7, "poisson_ratio": 0.35, "elastically_stable": true, "elastic_constants_GPa": {"C11": 83.6, "C12": 48.6, "C13": 58.2, "C33": 93.2, "C44": 35.2, "C15": -6.7}, "density_g_per_cm3": 4.09, "hydrostatic_bulk_modulus_GPa": 64.6, "bulk_modulus_bounds_GPa": [64.6, 65.6], "shear_modulus_bounds_GPa": [19.6, 23.9], "universal_anisotropy_index": 1.1, "bulk_over_shear_modulus": 2.99, "young_moduli_along_x_y_z_GPa": [42.0, 42.0, 42.0], "linear_compressibilities_along_x_y_z_per_TPa": [6.31, 6.31, 2.85], "longitudinal_sound_speed_km_per_s": 4.8, "transverse_sound_speed_km_per_s": 2.31, "mean_sound_speed_km_per_s": 2.59, "debye_temperature_K": 310, "minimum_lattice_thermal_conductivity_W_per_m_K": 0.84}, "structure": {"cell": {"a": 6.363, "c": 6.616}, "sites": [["Cd", "2c", "1/3", "2/3", 0], ["Os", "1b", 0, 0, 0.5], ["C", "6k", 0.2501, 0, 0.3153], ["N", "6k", 0.3864, 0, 0.1956]], "relaxed_in": "r²SCAN", "starting_structure": "a calculated one from the Open Quantum Materials Database"}, "ground_state": {"method": "r²SCAN", "program": "dft", "energy_above_hull_meV_per_atom": 114, "magnetic_order": "none"}, "run_times": {"this_property": ["r²SCAN relaxation in a fixed cell for the elastic constants, 5 runs (15 atoms, 96 k-points): from 10 s (3 steps) to 19 s (5 steps) on 16 vCPUs (AMD EPYC), summing to 74 s."]}}